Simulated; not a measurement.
{"formula": "Ir5Zn2SiB2", "space_group": "P4/mbm", "property": "plasma frequency and Fermi velocity", "method": {"name": "r²SCAN", "program": "The DFT code and BoltzTraP2 26.3.1", "known_error": "In our tests on 28 metals, its plasma frequencies missed the measured ones by 13% in the median and were mostly too high, most of all in the magnets Fe and FeSn, at 1.7 and 2.6 times the measured."}, "notes": ["BoltzTraP2 interpolated the bands from 576 irreducible k-points. The sums over the Fermi surface are at 300 K, without spin–orbit coupling. The plasma frequency is Drude's, unscreened. All electrons are taken to have one mean free path λ, which isn't calculated. Correlations that make electrons heavier are left out."], "structure": {"cell": {"a": 9.312, "c": 2.857}, "sites": [["Ir", "2c", 0, 0.5, 0.5], ["Ir", "8j", 0.0794, 0.2053, 0.5], ["Zn", "4g", 0.1739, 0.6739, 0], ["Si", "2a", 0, 0, 0], ["B", "4g", 0.3729, 0.8729, 0]], "relaxed_in": "r²SCAN", "starting_structure": "a calculated one from the Alexandria database"}, "values": {"plasma_frequency_eV": 3.74, "rms_fermi_velocity_1e5_m_per_s": 7.29, "resistivity_times_mean_free_path_1e-16_ohm_m2": 27.2, "lowest_plasma_frequency_eV": 3.08, "highest_plasma_frequency_eV": 4.8, "resistivity_times_mean_free_path_along_best_axis_1e-16_ohm_m2": 17.6, "resistivity_times_mean_free_path_along_worst_axis_1e-16_ohm_m2": 37.4}, "ground_state": {"method": "r²SCAN", "program": "dft", "energy_above_hull_meV_per_atom": 18, "magnetic_order": "none"}, "notes_on_the_results": {"notes": ["The plasma frequency is 3.08 eV in the ab plane and 4.80 along c, with a root mean square of 3.74. On their own k-mesh, these sums have 0.13 states per eV and atom at the Fermi level.", "The resistivity times λ is 37.4 × 10⁻¹⁶ Ω m² in the ab plane and 17.6 along c, with a harmonic mean of 27.2."]}, "run_times": {"this_property": ["r²SCAN single point with band energies, 7 runs (20 atoms, 180 k-points): from 6 s (bands at 45 k-points) to 47 s (bands at 320 k-points) on 16 vCPUs, summing to 3.5 min.", "BoltzTraP2, band interpolation and Boltzmann transport, 4 runs (20 atoms, 7 bands): from 6 s (45 irreducible k-points) to 14 s (576 irreducible k-points) on 4 vCPUs (AMD EPYC), summing to 40 s.", "Together these used 58 vCPU-minutes."]}}